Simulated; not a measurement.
{"formula": "AgInGeTe4", "space_group": "I-4", "property": "point defect", "of": {"defect": "Sb on Ge's site"}, "method": {"name": "HSE06 supercell at one k-point, with the atoms held where r²SCAN+rVV10 left them after a search in PBEsol, and corrected for its size", "program": "VASP 6.6.1, with our DFT code for the band gap and the permittivities, and pydefect 0.10.1 for the correction"}, "notes": ["Charges from +1 to −1 were calculated, in a supercell of 56 atoms whose images lie 12.3 Å apart. There, at one mean-value k-point, away from Γ, VASP relaxed nine defect structures with PBEsol, and then, with r²SCAN+rVV10, the best at each charge that the defect held. A relaxation stops, often at its first step in the second functional, once it is predicted to gain under 4 meV more in the first or 8 meV in the second, and that gain is counted. One that runs out of steps may have up to 50 meV left. The size correction (after Kumagai and Oba) uses a static permittivity of 13.3 to 14.3 by axis.", "Only the nearest neighbours are listed, so longer bonds may be left out.", "The remaining notes are on the crystal's structure and ground state.", "r²SCAN+rVV10 puts Cu's and Ag's filled d levels too high, so such a compound's gap is typically 0.6 to 1.1 eV too narrow, and can close.", "With spin–orbit coupling a gap in r²SCAN+rVV10 is usually too narrow, so it needn't be nearer the real one than the gap without."], "caution": "Some of these results are doubtful; see the notes after them.", "values": {"host_band_gap_eV": 1.35, "stable_charges": [1, 0], "further_charges_may_be_stable": true, "transition_levels": [{"charges": "+1/0", "above_valence_band_eV": 0.84, "below_conduction_band_eV": 0.5}]}, "structure": {"cell": {"a": 6.145, "c": 11.901}, "sites": [["Ag", "2a", 0, 0, 0], ["In", "2c", 0, 0.5, 0.25], ["Ge", "2b", 0, 0, 0.5], ["Te", "8g", 0.2054, 0.2677, 0.6329]], "relaxed_in": "r²SCAN+rVV10", "starting_structure": "a guess, made by putting other elements into another crystal's structure, and relaxing or resizing it with learned potentials"}, "ground_state": {"method": "r²SCAN+rVV10", "program": "our DFT code", "energy_above_hull_meV_per_atom": 0, "magnetic_order": "none"}, "notes_on_the_results": {"notes": ["VASP then ran HSE06 on three of the defect's structures and on the perfect cell, with the atoms held. Those are the states that were stable in r²SCAN or might become so, and the hybrid hasn't tested any other charge. The valence-band top is the perfect cell's highest level, moved by r²SCAN's step from its k-point to the true top, and the gap of 1.3 eV is HSE06's by our DFT code. These values leave out spin–orbit coupling, which narrows the ground state's gap by 0.24 eV.", "A charge of −1 isn't counted, since its last carriers may belong to the host, and stay near the defect only in so small a cell. But it may be a real state of the defect.", "As the Fermi level rises through the gap, the defect's charge seems to go from +1 to 0, then −1. (+1/0) lies 0.84 eV above the valence-band top and 0.50 eV below the conduction-band bottom. (0/−1) isn't settled, and came out 1.13 eV above the valence-band top and 0.22 eV below the conduction-band bottom.", "Counting from the valence-band top, the study from r²SCAN+rVV10's energies, in the same gap, has (+1/0) at 0.75 eV.", "At a charge of +1, it has 4 Te at 2.78 to 2.82 Å, where Ge had 4 Te at 2.61 Å. At a charge of 0, with one unpaired electron and 71% of the atoms' spin on four Te, it has 4 Te at 2.84 to 2.88 Å, where Ge had 4 Te at 2.61 Å. At a charge of −1, it has 4 Te at 2.86 to 2.97 Å, where Ge had 4 Te at 2.61 Å, and lies 0.4 Å off the site.", "At a charge of −1 the extra electrons spread widely from each of the search's usual starting structures that settled in PBEsol, whose conduction band lies too low. So three distorted starting structures were relaxed again at a k-point where that band lies 0.10 eV higher. The lowest structure that kept those electrons localised gave no such state back at the usual k-point, with its atoms held. A DX centre isn't ruled out."], "on_the_method": {"known_error": "Twenty donors' levels were 0.13 eV from measured ones on average, but the eight deeper than 0.1 eV were 0.3 off and the worst 1.2."}}, "run_times": {"this_property": ["Our DFT code, r²SCAN single point, 2 runs (7 atoms): 10 s (4×4×4 k-mesh) and 28 s (200 k-points) on 4 vCPUs (AMD EPYC).", "Our DFT code, r²SCAN single point with band energies, 2 runs (7 atoms, 5×5×5 k-mesh): 14 s (bands at 6 k-points) and 27 s (bands at 87 k-points) on 4 vCPUs (AMD EPYC).", "Our DFT code, HSE06 single point with band energies (7 atoms, 75 k-points, bands at 2 k-points): 72 s on 16 vCPUs (AMD EPYC).", "Our DFT code, HSE06 single point (7 atoms, 75 k-points): 80 s on 16 vCPUs (AMD EPYC).", "Our DFT code, r²SCAN single point with band energies (7 atoms, 75 k-points, bands at 4 k-points): 8 s on 4 vCPUs (AMD EPYC).", "Our DFT code, r²SCAN DFPT Γ-point phonons, permittivity and Born charges with their ground state (7 atoms, 5×5×5 k-mesh, 7×7×7 k-mesh for the density and further k-points of its own for the field's response): 2.8 min on 16 vCPUs (AMD EPYC).", "pydefect, finite-size charge corrections, 11 runs: 2 to 3 s each on 4 vCPUs, summing to 23 s.", "Its runs, timed or not, include those on the perfect crystal, and the semilocal search for the defect's structures."]}}